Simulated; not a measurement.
{"formula": "Hf2ZrNi2Pd2As4", "space_group": "Pm", "property": "electric field gradients and quadrupole couplings", "method": {"name": "r²SCAN", "program": "our DFT code", "known_error": "In our tests on 74 crystals, 83 quadrupole couplings of various elements lay typically 10% from the measured ones, and within 25% four times in five, though small ones can be far off."}, "notes": ["The gradients are for atoms at rest. Vzz is the tensor's principal value of largest size. A coupling is the size of eQVzz/h, for the isotope's tabulated quadrupole moment Q (Stone, IAEA, INDC(NDS)-0833, 2021). A site's number counts its element's sites in the structure's order.", "Spin–orbit coupling is left out, which can move the gradients at and beside Hf. In our tests it moved some heavy elements' by next to nothing, and Bi's in Bi₂Se₃ by over half."], "caution": "Some of these results are doubtful; see the notes after them.", "structure": {"cell": {"a": 6.585, "b": 3.849, "c": 7.384, "beta": 91.03}, "sites": [["Hf", "1a", 0, 0, 0], ["Hf", "1b", 0.0692, 0.5, 0.6144], ["Zr", "1a", 0.5119, 0, 0.133], ["Ni", "1a", 0.9185, 0, 0.3634], ["Ni", "1b", 0.1568, 0.5, 0.2516], ["Pd", "1a", 0.392, 0, 0.7421], ["Pd", "1b", 0.6965, 0.5, 0.8701], ["As", "1a", 0.2869, 0, 0.419], ["As", "1a", 0.7874, 0, 0.6637], ["As", "1b", 0.2839, 0.5, 0.9479], ["As", "1b", 0.7914, 0.5, 0.2156]], "relaxed_in": "r²SCAN", "starting_structure": "a calculated one from the Open Quantum Materials Database"}, "values": {"sites": {"Hf1": {"Vzz_1e21_V_per_m2": -6.79, "asymmetry": 0.32, "isotope": "177Hf", "quadrupole_coupling_size_MHz": 553, "highest_NQR_line_MHz": 117}, "Hf2": {"Vzz_1e21_V_per_m2": 13.2, "asymmetry": 0.67, "isotope": "177Hf", "quadrupole_coupling_size_MHz": 1073, "highest_NQR_line_MHz": 219}, "Zr": {"Vzz_1e21_V_per_m2": -3.84, "asymmetry": 0.52, "isotope": "91Zr", "quadrupole_coupling_size_MHz": 16.3, "highest_NQR_line_MHz": 4.67}, "Ni1": {"Vzz_1e21_V_per_m2": -1.95, "asymmetry": 0.08, "isotope": "61Ni", "quadrupole_coupling_size_MHz": 7.63, "highest_NQR_line_MHz": 3.82}, "Ni2": {"Vzz_1e21_V_per_m2": 3.72, "asymmetry": 0.04, "isotope": "61Ni", "quadrupole_coupling_size_MHz": 14.6, "highest_NQR_line_MHz": 7.29}, "Pd1": {"Vzz_1e21_V_per_m2": null}, "Pd2": {"Vzz_1e21_V_per_m2": null}, "As1": {"Vzz_1e21_V_per_m2": -13.1, "asymmetry": 0.76, "Vzz_axis": "towards a neighbouring Zr", "isotope": "75As", "quadrupole_coupling_size_MHz": 98.5, "highest_NQR_line_MHz": 53.7}, "As2": {"Vzz_1e21_V_per_m2": -3.15, "asymmetry": 0.42, "Vzz_axis": "along b", "isotope": "75As", "quadrupole_coupling_size_MHz": 23.7, "highest_NQR_line_MHz": 12.2}, "As3": {"Vzz_1e21_V_per_m2": 7.66, "asymmetry": 0.25, "Vzz_axis": "at 13° to its shortest bond (to Ni)", "isotope": "75As", "quadrupole_coupling_size_MHz": 57.6, "highest_NQR_line_MHz": 29.1}, "As4": {"Vzz_1e21_V_per_m2": 11.7, "asymmetry": 0.08, "Vzz_axis": "towards a neighbouring Pd", "isotope": "75As", "quadrupole_coupling_size_MHz": 88.0, "highest_NQR_line_MHz": 44.1}}}, "ground_state": {"method": "r²SCAN", "program": "our DFT code", "energy_above_hull_meV_per_atom": 6, "magnetic_order": "none"}, "notes_on_the_results": {"notes": ["In 10²¹ V/m², Vzz comes out as −3.78 (asymmetry 0.61) at Pd1 and +2.72 (asymmetry 0.14) at Pd2. That isn't given as a value, since it's what is left of large parts that cancel, on which our codes have disagreed.", "By Löwdin's projections, As1's p orbital along the axis of Vzz holds 1.35 electrons, and the two across it 1.25 each on average; As3's p orbital along the axis of Vzz holds 1.27 electrons, and the two across it 1.31 each on average; As4's p orbital along the axis of Vzz holds 1.21 electrons, and the two across it 1.32 each on average. These counts move charge from anions to cations, so they compare only between sites with like neighbours, and to about 0.03 electron. In our tests an imbalance of under 0.2 electron followed the gradient poorly.", "The gradient at Ni1 and Ni2 is less sure than the known error says. In our repeats of gradients over 0.3 × 10²¹ V/m² that passed our other checks, our DFT code's and VASP's sizes differed by over a quarter at 17 of 48 sites of Ni and 12 of 44 of Ir, against 4% of all others.", "At Hf1, Hf2, Zr, Ni1 and Ni2, a coarser mesh of k-points may change the gradient by up to a quarter, or by 0.04 × 10²¹ V/m² where it is small."]}, "run_times": {"this_property": ["Our DFT code, r²SCAN single point with electric field gradients, 2 runs (11 atoms): 62 s (480 k-points) and 1.8 min (1,008 k-points) on 16 vCPUs (Intel Xeon).", "Our DFT code, r²SCAN single point (11 atoms, 480 k-points): 33 s on 16 vCPUs (AMD EPYC).", "Together these used 54 vCPU-minutes."]}}